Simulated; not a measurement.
{"material": "amorphous Co₇₂Ta₁₁Fe₁₀Zr₇", "nominal_atomic_percent": {"Co": 72.0, "Fe": 10.0, "Ta": 11.0, "Zr": 7.0}, "how_its_cells_were_made": "The learned potential PET-OMat-S 1.0 cooled 4 melts of about 100 atoms (starting temperature 1900 to 2000 K) at 15 to 16 K/ps, with its pressure corrected to DFT's, to 45% of their starting temperature, and then to 300 K in a few ps. VASP, in r²SCAN at one k-point, with collinear spin from a ferromagnetic start, then relaxed each glass's atoms and volume at 0 K. So fast a quench leaves more disorder than a real glass has, and the composition may really crystallise or unmix.", "cell": "Number 3 of 4. One cell's values scatter about the glass's.", "atoms_in_the_cell": {"Co": 71, "Fe": 10, "Ta": 11, "Zr": 7}, "structure": {"method": "A learned potential's quench, relaxed in r²SCAN by VASP.", "cubic_cell_side_angstrom": 10.741, "positions_angstrom": {"Co": [[3.6, 3.78, 9.93], [7.59, 4.53, 10.48], [9.28, 1.25, 8.6], [1.38, 7.13, 5.59], [7.04, 0.8, 1.1], [1.46, 2.83, 5.65], [5.8, 5.85, 6.06], [3.26, 3.0, 7.65], [8.44, 9.01, 0.79], [8.93, 9.9, 7.42], [8.37, 10.69, 4.98], [0.6, 0.22, 8.68], [6.29, 1.52, 5.42], [3.54, 8.16, 8.29], [10.73, 10.38, 3.68], [0.38, 5.04, 6.76], [5.88, 7.8, 7.27], [4.58, 0.38, 1.59], [10.25, 8.84, 5.58], [10.26, 2.08, 3.8], [8.93, 0.22, 2.37], [0.64, 5.94, 2.39], [0.63, 3.46, 2.15], [7.93, 1.9, 3.72], [4.15, 5.6, 8.14], [0.55, 6.74, 10.48], [3.92, 9.45, 6.45], [10.4, 4.63, 0.21], [9.83, 3.5, 5.6], [5.2, 7.49, 9.6], [9.57, 0.46, 0.06], [7.46, 2.16, 9.9], [2.86, 3.46, 3.61], [2.23, 1.87, 9.25], [9.05, 6.31, 9.66], [6.71, 5.88, 8.62], [6.43, 10.01, 6.26], [9.22, 4.4, 3.29], [6.64, 7.77, 2.38], [2.28, 10.03, 2.46], [9.9, 9.18, 9.49], [4.51, 8.85, 2.42], [8.13, 5.95, 6.81], [3.84, 7.15, 6.05], [8.01, 8.18, 6.05], [5.78, 3.07, 0.6], [0.8, 4.55, 4.24], [1.31, 9.2, 7.3], [1.91, 6.72, 7.85], [3.98, 2.51, 5.39], [0.26, 2.34, 10.31], [5.74, 8.42, 4.72], [5.46, 9.73, 8.53], [4.69, 0.92, 7.1], [7.02, 6.86, 0.2], [2.75, 5.86, 3.5], [5.02, 4.39, 4.36], [4.26, 4.55, 1.92], [1.51, 8.61, 9.66], [7.4, 6.43, 4.27], [7.65, 10.49, 9.62], [6.92, 0.99, 7.84], [0.72, 8.03, 3.51], [4.95, 6.56, 3.58], [3.02, 10.39, 8.64], [0.4, 1.07, 1.77], [4.58, 6.88, 1.2], [2.29, 7.63, 1.51], [3.01, 6.58, 10.09], [8.45, 1.94, 6.45], [0.5, 2.57, 7.71]], "Fe": [[1.78, 1.33, 3.89], [6.59, 10.31, 3.17], [7.65, 8.18, 8.9], [1.76, 9.76, 5.1], [3.12, 8.14, 4.04], [2.19, 5.02, 0.93], [5.28, 5.21, 10.41], [1.77, 0.08, 0.07], [2.4, 0.88, 6.69], [3.55, 9.15, 0.0]], "Ta": [[0.14, 9.11, 1.31], [10.25, 7.27, 7.7], [10.63, 0.66, 6.06], [7.42, 4.02, 5.05], [5.61, 2.36, 2.98], [6.65, 5.02, 2.19], [2.85, 4.89, 6.0], [1.4, 4.61, 9.0], [9.8, 6.31, 4.85], [6.06, 9.28, 0.44], [8.7, 8.71, 3.51]], "Zr": [[4.87, 1.13, 9.85], [5.8, 3.51, 7.72], [2.86, 2.25, 1.3], [4.16, 0.1, 4.33], [9.1, 6.51, 1.64], [8.8, 2.77, 1.33], [9.09, 3.98, 8.38]]}}, "density": {"method": "The volume that VASP's r²SCAN gave after the learned potential's quench.", "known_error": "Against 31 measured amorphous metals it was 3% high on average, and its root-mean-square error in a change was 9%.", "g_per_cm3": 9.88}}